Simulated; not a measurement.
{"material": "amorphous SiO₂/largely crystalline HfO₂ with an oxide layer of 75% La and 25% B", "family": "dipole layers between amorphous silica and largely crystalline hafnia", "design": {"dopant": "B", "codopant": "La", "share": 75}, "added_cations_1e14_per_cm2": {"B": 1.81, "La": 5.44}, "method": "Learned potentials made this structure. NEP89 quenched the two films, and PET-MAD relaxed them, and then, with every mass set to 25 u, melted the middle of the stack at 5000 K, held it at 3200 K for 4.5 ps, cooled it to 1400 K in 9 ps and then to 100 K, and relaxed it. r²SCAN at 500 eV (PAW, Γ point, dipole correction) then relaxed it for up to 12 steps, towards 0.12 eV/Å. Atoms tagged 0 stayed where the potentials put them, and those tagged 2 moved as one body. The undoped stacks' and crystalline oxides' values were calculated beforehand in the DFT code, with the same PAW files. A threshold shift is the vacuum step of a blank, which is the same stack with a layer of HfO₂, less this stack's.", "check_against_measurements": "This method missed its check: for six elements, differences between mean shifts were 0.32 V off, where 0.25 was allowed and predicting no change gives 0.44. That supports a large change's direction, and not its size. The other quantities are unchecked.", "limits": "There is no silicon channel, gate metal or fixed charge, and the layer was put at the interface by hand. The potentials have no explicit long-range electrostatics. PET-MAD's energies favour large dipoles more than r²SCAN's do, so it probably exaggerates differences between layers. The slab's free faces can set its gap. The melt's height is fixed by an assumed volume for each oxide, which the added thickness mostly repeats.", "note": "This is one small glass. Its step scatters from glass to glass by 0.6 to 1.2 V, depending on the layer, so only the mean of many is a prediction. A state's shares are as the DFT code divides it among the atoms, and another division would give other shares.", "zero_of_the_shifts": "The blank only adds HfO₂ to HfO₂, which should shift nothing, yet its vacuum step lies 0.26 ± 0.05 V from that of the stack with no layer, for an unknown cause. So the zero of these shifts is unsure by about that much, and those from the blank were mostly more negative than the measured ones.", "threshold_shift_of_all_cells_V": {"mean": -0.609, "standard_error": 0.068, "cells": 127, "mean_from_the_stack_with_no_layer": -0.345}, "r2SCAN": {"vacuum_step_hafnia_less_silica_eV": -0.358, "slab_gap_eV": 3.237, "highest_filled_state_shares": {"Si": 0.0, "O": 0.95, "Hf": 0.05, "La": 0.0, "B": 0.0}, "lowest_empty_state_shares": {"Si": 0.47, "O": 0.52, "Hf": 0.0, "La": 0.0, "B": 0.0}, "threshold_shift_V": -1.437, "largest_force_left_eV_per_angstrom": 0.915, "dopants": {"B": {"effective_coordination_number": 2.97, "oxygen_bond_angstrom": 1.367, "share_of_its_oxygens_on_Si": 0.33, "share_of_its_oxygens_on_Hf": 0.5}, "La": {"effective_coordination_number": 5.04, "oxygen_bond_angstrom": 2.391, "share_of_its_oxygens_on_Si": 0.5, "share_of_its_oxygens_on_Hf": 0.58}}, "Si_O_Si_bridges": 41, "oxygens_on_one_Si": 13, "O_O_bonds": 0}, "structure_from_the_learned_potentials": {"cell_angstrom": [10.5, 10.5, 29.0], "elements": "Si O O Si O O Si O O O O O O O O O O O Si Si O Si O O O O Si Si O O Si O O Si Si O Si O Si Si O O O O Si Si O O O O O O O Si Si O O O Si Si Si O O Si O O O Si O O O Si O O O O Hf O O O O Hf O O O O Hf O O O O O O Hf O Hf O O Hf O O O O Hf Hf Hf Hf Hf O Hf Hf Hf Hf O Hf Hf Hf O Hf O O O O Hf O Hf O O O O O O O O O O Hf O O Hf O Hf O O O O O O O O La La O O O B B O La O La O La La", "tags": "00100110100011011001000010011011101100100111100001101101110010010111010111121121111211222212122221221222112121112122112211122111221212221122211211111111111111111111", "positions_angstrom": [[9.808, 4.388, 5.937], [6.827, 3.411, 7.731], [1.202, 5.503, 17.764], [0.954, 9.727, 6.384], [6.502, 7.398, 5.388], [1.425, 4.747, 14.495], [2.973, 4.5, 9.168], [2.878, 5.903, 8.293], [8.45, 7.867, 9.621], [0.759, 0.532, 5.399], [5.803, 4.938, 5.94], [9.678, 7.114, 7.392], [7.294, 6.64, 11.337], [7.036, 9.183, 11.772], [9.866, 4.404, 7.552], [3.225, 8.459, 9.018], [9.556, 2.254, 12.135], [4.779, 7.23, 7.226], [6.358, 0.833, 6.372], [10.285, 10.009, 10.687], [8.28, 4.0, 5.543], [10.03, 7.358, 5.829], [0.396, 3.266, 5.444], [7.738, 0.859, 7.271], [6.344, 4.471, 9.996], [0.888, 8.255, 5.703], [6.811, 3.658, 6.134], [8.06, 8.106, 11.169], [3.836, 10.133, 10.931], [4.859, 0.7, 7.089], [10.416, 3.935, 8.952], [9.7, 3.648, 15.52], [5.235, 3.623, 14.039], [3.263, 0.778, 7.523], [5.787, 3.298, 9.025], [2.98, 4.716, 10.73], [3.914, 7.117, 8.569], [10.159, 9.804, 7.406], [6.879, 9.527, 13.4], [6.037, 6.415, 6.584], [4.265, 3.652, 8.55], [9.536, 8.784, 11.5], [5.581, 1.835, 9.78], [0.398, 0.379, 11.928], [5.953, 5.846, 10.777], [0.844, 1.93, 6.249], [7.196, 6.24, 7.742], [6.655, 10.052, 5.391], [10.175, 5.834, 5.262], [3.665, 2.073, 11.608], [1.471, 3.74, 8.92], [2.39, 1.992, 6.812], [2.482, 8.097, 11.661], [4.139, 1.188, 10.389], [7.415, 8.677, 5.786], [1.162, 9.589, 9.935], [9.542, 4.036, 10.279], [3.16, 1.109, 9.079], [9.21, 0.554, 7.918], [8.287, 7.394, 8.161], [9.064, 3.76, 11.97], [6.299, 2.237, 5.528], [8.869, 8.301, 5.141], [2.646, 9.062, 10.403], [10.222, 1.77, 7.449], [7.49, 3.793, 12.336], [7.771, 8.482, 14.284], [6.348, 4.555, 13.275], [7.6, 8.695, 7.428], [9.33, 0.337, 9.566], [2.43, 9.941, 7.052], [10.286, 4.851, 14.57], [1.453, 8.228, 16.609], [6.225, 7.926, 19.702], [3.603, 7.825, 18.495], [6.336, 9.093, 23.848], [4.626, 3.28, 16.061], [3.242, 4.721, 16.383], [2.837, 9.096, 23.849], [6.694, 8.465, 16.746], [10.261, 6.322, 15.332], [9.946, 4.662, 18.388], [3.355, 10.181, 15.81], [4.582, 6.69, 21.845], [4.011, 2.609, 17.88], [3.2, 1.961, 15.182], [4.58, 2.692, 23.421], [9.834, 6.654, 23.806], [1.084, 9.415, 22.036], [2.834, 3.841, 23.859], [6.484, 5.493, 20.203], [6.332, 1.399, 23.792], [7.018, 5.531, 14.321], [2.834, 0.03, 22.316], [1.076, 1.444, 21.836], [6.336, 0.03, 22.319], [4.58, 1.44, 21.836], [8.564, 3.176, 18.724], [9.835, 0.034, 22.322], [9.836, 9.098, 23.854], [9.718, 5.541, 20.107], [4.585, 9.413, 22.03], [8.084, 1.443, 21.84], [4.586, 7.946, 23.426], [1.227, 1.406, 19.692], [7.99, 1.466, 19.677], [1.082, 2.692, 23.426], [1.865, 6.293, 15.932], [6.329, 3.841, 23.849], [2.79, 4.222, 18.556], [8.066, 6.93, 19.741], [6.664, 4.241, 18.529], [8.087, 7.946, 23.427], [4.815, 5.161, 18.326], [6.332, 5.281, 22.325], [2.833, 5.282, 22.332], [4.582, 6.633, 19.71], [8.582, 8.486, 18.671], [1.085, 7.948, 23.431], [9.832, 1.402, 23.797], [2.81, 0.15, 20.155], [2.831, 2.715, 19.995], [9.682, 0.312, 15.767], [9.834, 5.284, 22.332], [8.087, 6.692, 21.844], [2.766, 9.427, 17.653], [7.639, 0.573, 17.899], [6.371, 0.208, 20.204], [8.085, 4.166, 22.039], [8.088, 9.415, 22.034], [2.962, 5.438, 20.15], [2.834, 6.653, 23.802], [9.834, 0.7, 20.107], [2.83, 1.399, 23.787], [1.083, 4.168, 22.044], [6.337, 6.65, 23.797], [6.465, 9.472, 18.409], [1.418, 0.395, 17.924], [4.58, 4.163, 22.034], [8.082, 2.695, 23.426], [9.832, 3.843, 23.858], [4.47, 1.439, 19.627], [8.149, 5.703, 18.045], [1.08, 6.695, 21.848], [3.295, 7.166, 14.774], [5.315, 5.341, 12.211], [7.196, 0.551, 13.729], [4.979, 6.71, 9.81], [5.312, 9.061, 13.721], [6.507, 3.574, 16.639], [9.232, 8.584, 16.298], [5.765, 7.199, 15.18], [0.842, 3.06, 18.407], [1.032, 2.042, 13.491], [4.621, 10.378, 18.245], [3.998, 0.885, 15.601], [0.192, 1.578, 12.562], [6.18, 2.664, 19.648], [3.012, 3.794, 12.813], [5.287, 1.212, 15.816], [0.85, 1.827, 15.933], [9.815, 4.786, 12.968], [3.056, 9.119, 13.545], [7.699, 1.623, 15.613]]}, "structure_after_r2SCAN": {"cell_angstrom": [10.5, 10.5, 29.0], "elements": "Si O O Si O O Si O O O O O O O O O O O Si Si O Si O O O O Si Si O O Si O O Si Si O Si O Si Si O O O O Si Si O O O O O O O Si Si O O O Si Si Si O O Si O O O Si O O O Si O O O O Hf O O O O Hf O O O O Hf O O O O O O Hf O Hf O O Hf O O O O Hf Hf Hf Hf Hf O Hf Hf Hf Hf O Hf Hf Hf O Hf O O O O Hf O Hf O O O O O O O O O O Hf O O Hf O Hf O O O O O O O O La La O O O B B O La O La O La La", "tags": "00100110100011011001000010011011101100100111100001101101110010010111010111121121111211222212122221221222112121112122112211122111221212221122211211111111111111111111", "positions_angstrom": [[9.808, 4.388, 5.937], [6.827, 3.411, 7.731], [1.858, 5.892, 17.438], [0.954, 9.727, 6.384], [6.502, 7.398, 5.388], [1.932, 5.216, 14.209], [3.005, 4.508, 9.156], [2.878, 5.903, 8.293], [8.674, 7.687, 9.645], [0.759, 0.532, 5.399], [5.803, 4.938, 5.94], [9.678, 7.114, 7.392], [7.216, 6.852, 11.301], [7.031, 9.536, 11.02], [9.866, 4.404, 7.552], [3.056, 8.38, 8.95], [9.8, 2.655, 12.107], [4.779, 7.23, 7.226], [6.358, 0.833, 6.372], [10.333, 10.204, 10.652], [8.28, 4.0, 5.543], [10.03, 7.358, 5.829], [0.396, 3.266, 5.444], [7.738, 0.859, 7.271], [6.33, 4.562, 9.961], [0.888, 8.255, 5.703], [6.811, 3.658, 6.134], [8.105, 8.266, 11.124], [3.986, 10.043, 10.682], [4.859, 0.7, 7.089], [10.498, 4.2, 8.968], [10.353, 4.317, 15.604], [5.646, 3.605, 13.752], [3.263, 0.778, 7.523], [5.798, 3.349, 9.021], [3.064, 4.725, 10.708], [3.914, 7.117, 8.569], [10.159, 9.804, 7.406], [7.022, 9.893, 12.648], [6.037, 6.415, 6.584], [4.265, 3.652, 8.55], [9.587, 8.991, 11.414], [5.645, 1.882, 9.762], [0.446, 0.642, 11.848], [5.977, 5.973, 10.718], [0.844, 1.93, 6.249], [7.196, 6.24, 7.742], [6.655, 10.052, 5.391], [10.175, 5.834, 5.262], [3.799, 1.817, 11.706], [1.499, 3.793, 8.898], [2.39, 1.992, 6.812], [2.412, 8.338, 11.687], [4.242, 1.153, 10.333], [7.415, 8.677, 5.786], [1.201, 9.802, 9.87], [9.714, 4.472, 10.302], [3.203, 1.19, 9.064], [9.21, 0.554, 7.918], [8.287, 7.394, 8.161], [9.342, 4.173, 11.962], [6.299, 2.237, 5.528], [8.869, 8.301, 5.141], [2.614, 9.112, 10.317], [10.222, 1.77, 7.449], [7.776, 4.263, 12.277], [7.855, 8.525, 13.143], [6.518, 4.826, 13.171], [7.6, 8.695, 7.428], [9.33, 0.45, 9.55], [2.43, 9.941, 7.052], [10.833, 5.361, 14.439], [1.958, 8.644, 16.485], [6.846, 8.266, 19.096], [4.327, 8.093, 17.853], [6.989, 9.49, 23.388], [5.247, 3.759, 15.785], [3.856, 5.201, 15.976], [3.491, 9.492, 23.39], [7.521, 9.36, 16.039], [10.85, 6.86, 15.098], [10.557, 5.042, 17.812], [3.731, 10.628, 15.572], [5.235, 7.087, 21.386], [4.549, 2.928, 17.495], [3.587, 2.432, 15.004], [5.234, 3.089, 22.962], [10.487, 7.051, 23.347], [1.737, 9.812, 21.577], [3.487, 4.238, 23.4], [7.132, 5.876, 19.744], [6.985, 1.796, 23.333], [6.906, 5.792, 14.369], [3.488, 0.427, 21.857], [1.73, 1.841, 21.377], [6.989, 0.427, 21.86], [5.233, 1.836, 21.376], [9.241, 3.608, 18.424], [10.489, 0.431, 21.863], [10.489, 9.494, 23.395], [10.33, 5.984, 19.601], [5.238, 9.81, 21.571], [8.738, 1.84, 21.381], [5.239, 8.343, 22.967], [1.845, 1.815, 19.278], [8.653, 1.875, 19.273], [1.735, 3.089, 22.967], [2.496, 6.782, 15.653], [6.982, 4.238, 23.39], [3.369, 4.592, 18.189], [8.731, 7.275, 19.292], [7.368, 4.586, 18.085], [8.74, 8.343, 22.967], [5.467, 5.397, 17.878], [6.986, 5.678, 21.866], [3.486, 5.678, 21.872], [5.264, 6.953, 19.203], [9.192, 8.902, 18.248], [1.738, 8.345, 22.972], [10.485, 1.799, 23.338], [3.42, 0.464, 19.616], [3.474, 3.086, 19.631], [10.199, 0.619, 15.256], [10.487, 5.681, 21.873], [8.741, 7.089, 21.385], [3.36, 9.839, 17.458], [8.346, 1.008, 17.51], [7.041, 0.575, 19.747], [8.738, 4.563, 21.58], [8.742, 9.812, 21.574], [3.62, 5.844, 19.707], [3.488, 7.05, 23.343], [10.479, 1.075, 19.696], [3.483, 1.796, 23.328], [1.737, 4.565, 21.585], [6.991, 7.048, 23.338], [7.169, 9.889, 17.955], [1.88, 0.759, 17.551], [5.233, 4.56, 21.575], [8.736, 3.092, 22.967], [10.485, 4.24, 23.399], [5.133, 1.828, 19.193], [8.741, 6.115, 17.561], [1.733, 7.092, 21.389], [3.757, 7.816, 14.528], [5.366, 5.48, 12.159], [7.622, 0.794, 13.109], [4.961, 6.812, 9.796], [5.514, 9.655, 13.267], [7.17, 3.726, 16.3], [9.996, 9.014, 16.06], [6.146, 7.886, 14.819], [1.468, 3.444, 18.014], [1.34, 2.294, 13.292], [5.278, 10.722, 17.854], [4.38, 1.334, 15.36], [0.391, 1.866, 12.445], [6.817, 3.038, 19.227], [3.336, 3.799, 12.747], [5.689, 1.569, 15.477], [1.291, 2.158, 15.731], [10.102, 5.178, 12.973], [3.278, 9.755, 13.225], [7.997, 1.628, 15.142]]}, "run_times": ["melt and quench of 2 cells with the learned potential PET-MAD, 64 runs (164 atoms): 2,073 to 5,187 s each on 4 vCPUs (AMD EPYC, Intel Xeon).", "r²SCAN relaxation, 127 runs (164 atoms): 141 to 1,256 s each on 16 vCPUs (AMD EPYC, Intel Xeon).", "HSE06 single point, 4 runs (164 atoms): 614 to 1,033 s each on 16 vCPUs (Intel Xeon)."]}